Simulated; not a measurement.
{"subject": "A step of wet etching: the Si–O bond of Si(CH₃)₂–O in the ring Si(CH₃)₂O(SiH₂O)₃, attacked in water by HF₂⁻, with 3 further water molecules", "context": "The cluster is a free molecule that stands for one site of a low-k organosilicate, with no lattice to hold it. The etchant is met in buffered and dilute HF. Clusters and etchants are crossed systematically, so this needn't be a workable etch, and one step's rate isn't a film's etch rate.", "cluster_smiles": "C[Si:1]1(C)O[SiH2]O[SiH2]O[SiH2][O:2]1", "etchant_smiles": "[F-:3].F", "numbered_atoms": "1 is the centre, 2 leaves it, and 3 or an atom like it attacks. Protons on N, O, S and halogens are free to move, so the names are of the starting forms.", "total_charge": -1, "method": {"search": "A learned potential (OrbMol-v2), with a correction for the solvent that we fitted to DFT, searched at random for the complexes, intermediates and saddles, with protons passing directly or by way of the other molecules. It kept only paths on which the named etchant breaks the named bond, though a water may bind the centre too, and which leave the cluster's other bonds whole. So an attack by another of the molecules, on another bond or on a capping group may be faster. Most of that search ran on a quicker network that we taught to copy the potential, which then refined the lowest. All structures are closed shells, so no path by way of radicals, or of the solid's own electrons and holes, was searched.", "structures_and_vibrations": "B3LYP-D4 in PySCF, in a C-PCM continuum of water with SMD's radii (but at least 2 Å for metals), then converged the lowest candidates, followed each saddle downhill to both its ends by relaxations in short steps, and gave the vibrations, by differences of its forces. Its basis is def2-SVP on H to F, and def2-TZVP on heavier atoms without the main groups' f functions, with diffuse functions on N, chalcogens and halogens. Every structure, vibration and energy here is from DFT or beyond. ", "energies": "Final energies are single points by PySCF, in the def2-TZVPD basis with density fitting, in SMD's continuum of water at 25 °C, with SMD18's radii for Br and I and at least 2 Å for each metal. Elements past Kr have def2's scalar-relativistic core potentials, and there is no other relativity, no spin–orbit coupling and no counterpoise correction. The second continuum is C-PCM, with 1.2 times the van der Waals radii (1.32 Å for H, and at least 2.4 Å for metals) and no surface tensions. The values in a vacuum are on the same structures. There most ions with two or more negative charges don't bind their last electrons, which only the basis holds in. CCSD(T) is a composite estimate of its basis limit in a vacuum, with ωB97M-V's solvation energy added: Hartree–Fock in quadruple zeta, MP2's correlation extrapolated from triple and quadruple zeta (both by PySCF), and Psi4's DLPNO-CCSD(T) less its local MP2 in triple zeta, with its normal cut-offs, but for a tight one on pairs and looser ones on triples. The bases are jun-cc-pV(n+d)Z for H, B to F and Al to Cl, cc-pwCVnZ for the d block, and aug-cc-pwCVnZ less its highest diffuse shell for the heavier p block, with core potentials from Cu on. The d block's outer cores and the heavier p block's d shells are correlated, and other cores are frozen. On 14 small reactions of ours, the local approximation was 0.014 eV (0.6% of their mean size) from canonical CCSD(T) on average, and at most 0.04 eV (3%), and bound every complex a little too weakly.", "charges_and_bond_orders": "Charges, Wiberg's bond orders (both in intrinsic atomic orbitals) and frontier levels are ωB97M-V's in SMD. Atoms are numbered by their lines in that point's own structure, and angles are in degrees.", "free_energies": "A free energy adds to each method's energy the zero-point and thermal terms of a rigid rotor and harmonic oscillator, with Grimme's free-rotor entropy for soft modes, at 1 mol/L. Each state is the lowest arrangement that was found for it, with no symmetry number or entropy of conformers, so values are for one bond. Changes of conformer and of hydrogen bonds, the moves of protons away from an intermediate's centre or within the reactants' and products' complexes, and a metal's uptake of water are all taken to be fast.", "barriers_and_rates": "The barrier is the largest rise in free energy along the path, from the separate reactants, their complex, or any intermediate that is reached before that rise's top. B3LYP-D4, with estimated thermal terms, judges which minima off the path are so reached. But where such a minimum seemed deep enough to raise the barrier, and its way in lay within about 30 kJ/mol of that top, ωB97M-V at 25 °C settles it for all methods. Every method's barrier is along the path that is lowest by ωB97M-V, which needn't be its own lowest. Rates are Eyring's, with no tunnelling or recrossing. The continuum is that of pure water at 25 °C at every temperature, which is a rough stand-in for a hot or concentrated bath, and its own entropy is counted in the energy. Bringing molecules together costs a gas's entropy here, so a barrier from the separate reactants probably grows too fast with temperature, by roughly 15 kJ/mol in 100 K, and these rates give no reliable activation energy."}, "known_errors": "These calculations missed their check against measurements, in every method. On 31 measured rates of molecules in water, ωB97M-V's barriers are 13 kJ/mol (17%) off on average, which is over a hundredfold in rate. It orders 49 of 53 clearly different pairs of molecules' rates rightly, but its differences are about as far off as the measured ones are large. Against 19 etch rates of Si, Ge and their compounds, each taken as one site's barrier, it's 27 kJ/mol (30%) off, and orders only 16 of 21 clear pairs rightly, so it doesn't predict selectivities. Its 22 activation energies are 30 kJ/mol (51%) too low on average. No molecule tested an oxidation, fluoride's attack on Si, or any bond of Si or Ge but Si–O, and nothing tested HfO₂, ZrO₂, a low-k film or any III–V compound but AlN. For Si–O bonds, ωB97M-V's barriers are 13 kJ/mol (19%) too high on average for four methylsiloxanes with H₃O⁺ and OH⁻, but 30 (30%) too low against six etch rates of silica. In our own tests, three new searches in place of the one, with an earlier and less thorough way of following them up, moved 102 barriers by 4 kJ/mol (6%) on average, 13 of them by over 10, and by at most 26. Converging and vibrating the structures again in a triple-zeta basis on every atom moved 21 smaller cases' barriers by 1.2 kJ/mol (1.4%) on average, and by at most 4. The forces leave out the grid's response. Adding it, on a finer grid, moved 34 structures' free energies by 0.3 kJ/mol on average (0.4% of a typical barrier), and by at most 3.", "separate_reactants": {"about": "The zero of every level is the cluster alone at 1 mol/L, and the etchant together with its waters at 1 mol/L, each in the continuum. The etchant's waters are arranged as in a further search, for forms with fewer hydrogen bonds, whose softer vibrations lower the free energy. ", "cluster": {"centre": "Si2", "centre's_charge": 1.72, "centre's_neighbours": [{"atoms": "Si2–O10", "group": "O(Si), which leaves", "length_ang": 1.656, "bond_order": 0.71, "charge": -1.01, "hydrogen_bonds_accepted": 0}, {"atoms": "Si2–C1", "group": "CH₃", "length_ang": 1.853, "bond_order": 0.81, "charge": -0.93, "angle_from_the_leaving_atom": 109}, {"atoms": "Si2–C3", "group": "CH₃", "length_ang": 1.846, "bond_order": 0.83, "charge": -0.92, "angle_from_the_leaving_atom": 108}, {"atoms": "Si2–O4", "group": "O(Si)", "length_ang": 1.657, "bond_order": 0.71, "charge": -1.01, "hydrogen_bonds_accepted": 0, "angle_from_the_leaving_atom": 107}], "highest_filled_eV": -10.355, "lowest_empty_eV": 0.922}, "etchant_with_its_waters": {"molecules": "HF₂⁻ + 3 H₂O", "highest_filled_eV": -11.33, "imaginary_modes_counted_as_real_per_cm": ["52i"]}}, "mechanism": "associative: the centre takes a new group, and the bond breaks afterwards", "lowest_path_found": [{"point": "the reactants' complex", "molecules": "Si₄C₂H₁₂O₄ + HF₂⁻ + 3 H₂O", "free_energy_at_25_C_kJ_per_mol": {"ωB97M-V": 42.3, "PBE0-D3(BJ)": 39.3, "r²SCAN-D4": 35.7, "LC-ωPBE-D3(BJ)": 44.0, "ωB97M-V in C-PCM": 43.0}, "energy_without_thermal_terms_by_ωB97M-V_kJ_per_mol": -33.9, "centre": "Si2", "centre's_charge": 1.7, "centre's_neighbours": [{"atoms": "Si2–O10", "group": "O(Si), which leaves", "length_ang": 1.665, "bond_order": 0.7, "charge": -0.99, "hydrogen_bonds_accepted": 1}, {"atoms": "Si2–C1", "group": "CH₃", "length_ang": 1.85, "bond_order": 0.83, "charge": -0.92, "angle_from_the_leaving_atom": 109}, {"atoms": "Si2–C3", "group": "CH₃", "length_ang": 1.843, "bond_order": 0.85, "charge": -0.91, "angle_from_the_leaving_atom": 108}, {"atoms": "Si2–O4", "group": "O(Si)", "length_ang": 1.666, "bond_order": 0.7, "charge": -0.99, "hydrogen_bonds_accepted": 1, "angle_from_the_leaving_atom": 106}]}, {"point": "saddle 1", "what": "Between the two ends of its descents, Si2–F11 forms.", "unstable_mode_per_cm": "102i", "that_mode_mostly_changes": ["Si2–F11"], "free_energy_at_25_C_kJ_per_mol": {"ωB97M-V": 81.0, "PBE0-D3(BJ)": 86.1, "r²SCAN-D4": 74.8, "LC-ωPBE-D3(BJ)": 89.0, "ωB97M-V in C-PCM": 83.8}, "energy_without_thermal_terms_by_ωB97M-V_kJ_per_mol": 1.6, "centre": "Si2", "centre's_charge": 1.68, "centre's_neighbours": [{"atoms": "Si2–O10", "group": "O(Si), which leaves", "length_ang": 1.742, "bond_order": 0.57, "charge": -1.02, "hydrogen_bonds_accepted": 0}, {"atoms": "Si2–C1", "group": "CH₃", "length_ang": 1.867, "bond_order": 0.82, "charge": -0.89, "angle_from_the_leaving_atom": 99}, {"atoms": "Si2–C3", "group": "CH₃", "length_ang": 1.87, "bond_order": 0.81, "charge": -0.9, "angle_from_the_leaving_atom": 98}, {"atoms": "Si2–O4", "group": "O(Si)", "length_ang": 1.678, "bond_order": 0.68, "charge": -0.99, "hydrogen_bonds_accepted": 0, "angle_from_the_leaving_atom": 96}, {"atoms": "Si2–F11", "group": "F", "length_ang": 2.158, "bond_order": 0.22, "charge": -0.65, "hydrogen_bonds_accepted": 2, "angle_from_the_leaving_atom": 176}]}, {"point": "intermediate 1", "what": "an adduct", "molecules": "Si₄C₂H₁₂O₄F⁻ + HF + 3 H₂O", "free_energy_at_25_C_kJ_per_mol": {"ωB97M-V": 77.0, "PBE0-D3(BJ)": 83.0, "r²SCAN-D4": 71.8, "LC-ωPBE-D3(BJ)": 85.8, "ωB97M-V in C-PCM": 79.2}, "energy_without_thermal_terms_by_ωB97M-V_kJ_per_mol": -3.1, "centre": "Si2", "centre's_charge": 1.68, "centre's_neighbours": [{"atoms": "Si2–O10", "group": "O(Si), which leaves", "length_ang": 1.772, "bond_order": 0.54, "charge": -1.03, "hydrogen_bonds_accepted": 0}, {"atoms": "Si2–C1", "group": "CH₃", "length_ang": 1.873, "bond_order": 0.81, "charge": -0.89, "angle_from_the_leaving_atom": 96}, {"atoms": "Si2–C3", "group": "CH₃", "length_ang": 1.877, "bond_order": 0.8, "charge": -0.9, "angle_from_the_leaving_atom": 95}, {"atoms": "Si2–O4", "group": "O(Si)", "length_ang": 1.69, "bond_order": 0.67, "charge": -1.0, "hydrogen_bonds_accepted": 0, "angle_from_the_leaving_atom": 93}, {"atoms": "Si2–F11", "group": "F", "length_ang": 1.984, "bond_order": 0.3, "charge": -0.63, "hydrogen_bonds_accepted": 2, "angle_from_the_leaving_atom": 176}]}, {"point": "saddle 2", "what": "Between the two ends of its descents, Si2–O10 breaks and H33 moves from F12 to O10.", "unstable_mode_per_cm": "139i", "that_mode_mostly_changes": ["Si2–O10", "O10–H33", "F12–H33"], "free_energy_at_25_C_kJ_per_mol": {"ωB97M-V": 75.2, "PBE0-D3(BJ)": 82.5, "r²SCAN-D4": 71.8, "LC-ωPBE-D3(BJ)": 84.7, "ωB97M-V in C-PCM": 77.6}, "energy_without_thermal_terms_by_ωB97M-V_kJ_per_mol": -3.0, "note": "By ωB97M-V, with the thermal terms, it lies under a neighbouring minimum, and so is no barrier from that side.", "centre": "Si2", "centre's_charge": 1.69, "centre's_neighbours": [{"atoms": "Si2–O10", "group": "O(Si), which leaves", "length_ang": 2.151, "bond_order": 0.27, "charge": -0.95, "hydrogen_bonds_accepted": 1}, {"atoms": "Si2–C1", "group": "CH₃", "length_ang": 1.863, "bond_order": 0.83, "charge": -0.9, "angle_from_the_leaving_atom": 86}, {"atoms": "Si2–C3", "group": "CH₃", "length_ang": 1.865, "bond_order": 0.82, "charge": -0.89, "angle_from_the_leaving_atom": 90}, {"atoms": "Si2–O4", "group": "O(Si)", "length_ang": 1.681, "bond_order": 0.68, "charge": -0.98, "hydrogen_bonds_accepted": 1, "angle_from_the_leaving_atom": 83}, {"atoms": "Si2–F11", "group": "F", "length_ang": 1.735, "bond_order": 0.48, "charge": -0.62, "hydrogen_bonds_accepted": 1, "angle_from_the_leaving_atom": 174}], "other_changing_bonds": [{"atoms": "O10–H33", "length_ang": 1.236, "bond_order": 0.39}, {"atoms": "F12–H33", "length_ang": 1.116, "bond_order": 0.43}]}, {"point": "the products' complex", "molecules": "Si₄C₂H₁₃O₄F + F⁻ + 3 H₂O", "free_energy_at_25_C_kJ_per_mol": {"ωB97M-V": 32.3, "PBE0-D3(BJ)": 34.5, "r²SCAN-D4": 27.3, "LC-ωPBE-D3(BJ)": 39.0, "ωB97M-V in C-PCM": 42.6}, "energy_without_thermal_terms_by_ωB97M-V_kJ_per_mol": -40.8, "centre": "Si2", "centre's_charge": 1.78, "centre's_neighbours": [{"atoms": "Si2–O10", "group": "OH(Si), which leaves", "length_ang": 3.854, "bond_order": 0, "charge": -0.94, "hydrogen_bonds_accepted": 0}, {"atoms": "Si2–C1", "group": "CH₃", "length_ang": 1.84, "bond_order": 0.84, "charge": -0.93}, {"atoms": "Si2–C3", "group": "CH₃", "length_ang": 1.844, "bond_order": 0.83, "charge": -0.93}, {"atoms": "Si2–O4", "group": "O(Si)", "length_ang": 1.655, "bond_order": 0.71, "charge": -1.0, "hydrogen_bonds_accepted": 1}, {"atoms": "Si2–F11", "group": "F", "length_ang": 1.636, "bond_order": 0.62, "charge": -0.59, "hydrogen_bonds_accepted": 0}]}], "barrier": {"at_25_C_kJ_per_mol": {"ωB97M-V": 81.0, "PBE0-D3(BJ)": 86.1, "r²SCAN-D4": 74.8, "LC-ωPBE-D3(BJ)": 89.0, "ωB97M-V in C-PCM": 83.8}, "range_over_the_methods_kJ_per_mol": 14.2, "that_range_as_percent_of_ωB97M-V's_barrier": 18, "by_ωB97M-V_it_runs": "from the separate reactants to saddle 1", "its_parts_by_ωB97M-V_kJ_per_mol": {"energy_in_a_vacuum": -26.1, "the_continuum": 27.7, "zero_point_energy": 12.4, "thermal_enthalpy": -6.6, "minus_T_times_entropy": 73.6}, "the_same_rise_by_the_structures'_B3LYP-D4_kJ_per_mol": 90.1}, "rates": [{"celsius": 25, "barrier_by_ωB97M-V_kJ_per_mol": 81.0, "log10_of_the_rate_per_second_with_1_mol_per_L_of_etchant": {"ωB97M-V": -1.4, "PBE0-D3(BJ)": -2.3, "r²SCAN-D4": -0.3, "LC-ωPBE-D3(BJ)": -2.8, "ωB97M-V in C-PCM": -1.9}, "log10_of_the_dilute_rate_constant_from_the_separate_reactants_by_ωB97M-V_L_per_mol_s": -1.4}, {"celsius": 80, "barrier_by_ωB97M-V_kJ_per_mol": 93.8, "log10_of_the_rate_per_second_with_1_mol_per_L_of_etchant": {"ωB97M-V": -1.0, "PBE0-D3(BJ)": -1.8, "r²SCAN-D4": -0.1, "LC-ωPBE-D3(BJ)": -2.2, "ωB97M-V in C-PCM": -1.4}}], "net_reaction": {"about": "That bond's reaction with the neutral reagent, between separate molecules in the continuum with no explicit water, each at 1 mol/L but for water, which is pure. Against eight measured equilibria, ωB97M-V's net reactions are 28 kJ/mol (109%) too favourable for the four in which HF replaces a borate's OH, and 6 (47%) off on average for the rest. Against the NBS tables (Wagman et al., J. Phys. Chem. Ref. Data 11, Suppl. 2, 1982), ωB97M-V in SMD hydrates a lone HF 14 kJ/mol (43%) too weakly, and a water 4 kJ/mol (16%) too strongly, which by itself makes the side with HF too high.", "smiles": "C[Si]1(C)O[SiH2]O[SiH2]O[SiH2]O1 + F >> C[Si](C)(F)O[SiH2]O[SiH2]O[SiH2]O", "free_energy_at_25_C_kJ_per_mol": {"ωB97M-V": -7.5, "PBE0-D3(BJ)": -6.8, "r²SCAN-D4": -11.8, "LC-ωPBE-D3(BJ)": -4.1, "CCSD(T)": -3.7, "ωB97M-V in C-PCM": -3.7}, "energy_without_thermal_terms_by_ωB97M-V_kJ_per_mol": -43.8}, "other_saddles_or_held_points": {"about": "These are the structures' own B3LYP-D4 energies, with no thermal terms, above the reactants' complex. None is on the paths above.", "list": [{"between": ["intermediate 1", "a side reaction's product"], "is_a_saddle": true, "energy_kJ_per_mol": 78.9, "changing_bonds_ang": ["Si–F 2.46", "Si–F 3.08"]}, {"between": ["the reactants' complex", "the products' complex"], "is_a_saddle": true, "energy_kJ_per_mol": 88.8, "changing_bonds_ang": ["Si–F 2.57", "O–H 1.47", "F–H 0.99"]}]}, "starts_in_the_search": 30641, "series": ["Si(CH₃)₂ in a ring of O and SiH₂, in which what changes is the ring's size", "Si(CH₃)₂–O in the ring Si(CH₃)₂O(SiH₂O)₃ with each etchant"], "structures_ang": {"the separate cluster": ["C -0.866 -1.973 -0.118", "Si -0.505 -0.448 -1.106", "C -1.063 -0.517 -2.865", "O -1.227 0.854 -0.381", "Si -1.560 1.551 1.056", "O -0.365 1.235 2.134", "Si 1.224 1.151 2.512", "O 2.022 0.245 1.409", "Si 2.450 -0.080 -0.141", "O 1.127 -0.163 -1.091", "H -1.951 -2.168 -0.083", "H -0.503 -1.863 0.917", "H -0.373 -2.853 -0.563", "H -0.570 -1.349 -3.394", "H -0.822 0.420 -3.391", "H -2.153 -0.674 -2.918", "H -2.810 0.995 1.613", "H -1.660 3.010 0.847", "H 1.346 0.486 3.823", "H 1.794 2.516 2.526", "H 3.317 1.004 -0.649", "H 3.150 -1.380 -0.139"], "the reactants' complex": ["C 1.958 -0.140 -2.660", "Si 0.556 0.607 -1.712", "C -0.174 2.132 -2.445", "O -0.656 -0.523 -1.543", "Si -0.827 -2.156 -1.472", "O 0.215 -2.785 -0.381", "Si 1.126 -2.738 0.975", "O 1.458 -1.189 1.381", "Si 2.007 0.305 1.005", "O 1.066 0.969 -0.168", "F -0.763 -0.168 4.003", "F -0.764 2.096 3.707", "O -2.729 0.686 0.149", "O -1.007 2.622 1.115", "O -2.246 -1.349 2.042", "H 2.787 0.581 -2.755", "H 1.631 -0.424 -3.673", "H 2.347 -1.043 -2.161", "H -1.010 2.503 -1.833", "H -0.552 1.924 -3.459", "H 0.586 2.927 -2.516", "H -2.217 -2.434 -1.065", "H -0.507 -2.748 -2.786", "H 2.389 -3.450 0.692", "H 0.388 -3.355 2.093", "H 3.399 0.201 0.517", "H 1.897 1.158 2.200", "H -0.758 0.945 3.863", "H -2.181 1.421 0.519", "H -2.167 0.312 -0.554", "H -0.222 2.221 0.701", "H -0.899 2.450 2.083", "H -2.434 -0.629 1.400", "H -1.697 -0.927 2.738"], "saddle 1": ["C -1.106 1.114 2.744", "Si -0.597 0.745 0.987", "C -1.705 1.100 -0.478", "O 0.545 -0.468 0.784", "Si 1.998 -0.611 0.084", "O 1.929 -0.056 -1.482", "Si 2.336 1.309 -2.319", "O 1.698 2.624 -1.597", "Si 0.986 3.241 -0.238", "O 0.515 2.066 0.758", "F -1.868 -0.970 1.297", "F -0.140 -4.275 0.466", "O -1.530 -2.654 -0.585", "O -0.732 -2.805 2.858", "O -0.276 -1.451 -2.688", "H -0.787 0.301 3.416", "H -0.667 2.057 3.102", "H -2.203 1.185 2.821", "H -2.526 0.384 -0.607", "H -1.104 1.114 -1.402", "H -2.137 2.109 -0.362", "H 2.341 -2.044 0.020", "H 3.042 0.163 0.792", "H 1.767 1.166 -3.672", "H 3.808 1.439 -2.349", "H 1.995 4.083 0.445", "H -0.150 4.072 -0.702", "H -0.428 -3.424 2.169", "H -1.068 -2.204 -1.338", "H -0.740 -3.559 -0.032", "H -1.682 -1.951 0.121", "H -1.152 -2.078 2.335", "H 0.505 -0.972 -2.346", "H -0.868 -0.750 -3.004"], "intermediate 1": ["C -1.086 1.136 2.755", "Si -0.629 0.676 0.997", "C -1.702 1.100 -0.484", "O 0.554 -0.511 0.787", "Si 2.015 -0.576 0.094", "O 1.929 -0.041 -1.479", "Si 2.307 1.323 -2.330", "O 1.655 2.635 -1.614", "Si 0.968 3.203 -0.216", "O 0.523 2.000 0.748", "F -1.808 -0.892 1.293", "F -0.191 -4.297 0.467", "O -1.542 -2.647 -0.607", "O -0.787 -2.839 2.863", "O -0.238 -1.483 -2.689", "H -0.763 0.344 3.450", "H -0.630 2.085 3.071", "H -2.180 1.220 2.856", "H -2.556 0.426 -0.631", "H -1.091 1.088 -1.402", "H -2.086 2.128 -0.373", "H 2.430 -1.991 0.041", "H 3.025 0.247 0.797", "H 1.728 1.161 -3.677", "H 3.776 1.474 -2.378", "H 1.992 4.031 0.464", "H -0.172 4.053 -0.637", "H -0.492 -3.455 2.168", "H -1.063 -2.213 -1.361", "H -0.766 -3.578 -0.035", "H -1.670 -1.939 0.084", "H -1.155 -2.083 2.351", "H 0.528 -0.990 -2.332", "H -0.823 -0.796 -3.042"], "saddle 2": ["C -1.503 -0.949 -1.402", "Si -1.037 0.162 0.020", "C -1.638 1.923 0.136", "O 0.196 -0.320 1.055", "Si 1.651 0.229 1.562", "O 1.638 1.858 1.757", "Si 1.809 3.338 1.078", "O 1.512 3.266 -0.528", "Si 1.092 2.266 -1.772", "O 0.603 0.822 -1.207", "F -2.233 -0.479 1.101", "F 1.764 -1.063 -2.001", "O -2.843 -3.139 1.159", "O 1.455 -3.496 -0.801", "O -0.060 -3.120 1.546", "H -0.946 -1.897 -1.334", "H -2.576 -1.189 -1.357", "H -1.280 -0.495 -2.376", "H -1.128 2.451 0.958", "H -2.714 1.927 0.368", "H -1.492 2.502 -0.786", "H 1.886 -0.371 2.891", "H 2.729 -0.144 0.626", "H 0.834 4.247 1.712", "H 3.195 3.810 1.283", "H 0.028 2.963 -2.530", "H 2.285 2.072 -2.628", "H -2.748 -2.165 1.099", "H 0.002 -2.145 1.498", "H -3.107 -3.417 0.269", "H 0.902 -3.383 0.004", "H 1.529 -2.598 -1.190", "H 1.215 -0.170 -1.618", "H -1.018 -3.292 1.405"], "the products' complex": ["C -1.695 -0.305 2.827", "Si -2.281 -0.908 1.191", "C -1.642 -2.546 0.633", "O -2.008 0.253 0.043", "Si -2.029 0.489 -1.584", "O -0.582 0.051 -2.231", "Si 0.339 -1.258 -2.633", "O 1.308 -1.657 -1.388", "Si 2.281 -1.260 -0.122", "O 1.521 -0.318 0.969", "F -3.910 -1.036 1.269", "F 1.616 2.197 0.651", "O -0.922 2.792 1.146", "O 4.260 2.336 0.658", "O 1.404 2.240 -2.000", "H -1.912 -1.053 3.607", "H -0.609 -0.133 2.803", "H -2.193 0.639 3.100", "H -2.024 -2.800 -0.369", "H -1.954 -3.337 1.334", "H -0.543 -2.537 0.592", "H -2.203 1.928 -1.832", "H -3.095 -0.338 -2.186", "H -0.548 -2.402 -2.923", "H 1.156 -0.869 -3.799", "H 3.481 -0.576 -0.662", "H 2.627 -2.531 0.547", "H 1.534 0.682 0.850", "H 0.033 2.599 0.979", "H -1.374 1.975 0.875", "H 3.271 2.304 0.665", "H 4.522 1.533 0.186", "H 0.688 1.609 -2.178", "H 1.486 2.239 -1.015"]}, "run_times": ["search by a learned potential (OrbMol-v2) plus a model of solvation, 3 runs (34 atoms): 726 to 1,102 s each on 32 vCPUs (AMD EPYC).", "convergence of saddles, with the descents to their ends, by B3LYP-D4 in C-PCM water, in PySCF, 10 runs (34 atoms): 392 to 2,674 s each on 16 vCPUs (AMD EPYC, Intel Xeon).", "relaxation of the lowest candidates by B3LYP-D4 in C-PCM water, in PySCF, 6 runs (34 atoms): 81 to 1,169 s each on 16 vCPUs (AMD EPYC).", "vibrations by B3LYP-D4 in C-PCM water, in PySCF, 5 runs (34 atoms): 1,211 to 1,678 s each on 32 vCPUs (AMD EPYC, Intel Xeon).", "def2-TZVPD single points in PySCF, in four functionals in SMD water, and in ωB97M-V also in C-PCM and a vacuum, 7 runs (34 atoms): 835 to 1,453 s each on 8 vCPUs (AMD EPYC, Intel Xeon).", "search by a learned potential (OrbMol-v2) plus a model of solvation, 3 runs (12 to 24 atoms): 303 to 428 s each on 16 vCPUs (AMD EPYC).", "relaxation of the lowest candidates by B3LYP-D4 in C-PCM water, in PySCF, 2 runs (22 to 24 atoms): 381 to 435 s each on 8 vCPUs (AMD EPYC, Intel Xeon).", "vibrations by B3LYP-D4 in C-PCM water, in PySCF, 2 runs (22 to 24 atoms): 471 to 835 s each on 16 vCPUs (AMD EPYC).", "relaxation of the lowest candidates by B3LYP-D4 in C-PCM water, in PySCF, 2 runs (2 to 12 atoms): 12 to 105 s each on 4 vCPUs (AMD EPYC).", "vibrations by B3LYP-D4 in C-PCM water, in PySCF, 2 runs (2 to 12 atoms): 7 to 189 s each on 4 vCPUs (AMD EPYC).", "search by a learned potential (OrbMol-v2) plus a model of solvation (2 atoms): 11 s on 4 vCPUs (AMD EPYC).", "def2-TZVPD single points in PySCF, in four functionals in SMD water, and in ωB97M-V also in C-PCM and a vacuum, 4 runs (2 to 24 atoms): 11 to 745 s each on 4 vCPUs (AMD EPYC, Intel Xeon)."]}